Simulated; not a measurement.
{"material": "GaN with Mg on 6.25% of the cation sites and compensating vacancies on 2.08% of the N sites, stress-free", "wanted": "its permittivity, stiffness and piezoelectric constants", "series": ["Wurtzites with 3 Mg on cation sites and 1 anion vacancy, in a cell of 48 formula units, stress-free: the host changes", "GaN with 3 X on cation sites and 1 anion vacancy, in a cell of 48 formula units, stress-free: the element X changes", "GaN with 3n Mg on cation sites and n anion vacancies, in a cell of 48 formula units, stress-free: the number n changes"], "method": "Plane-wave PAW DFT in our DFT code, at 0 K, in a neutral periodic cell of 48 formula units, Ga45Mg3N47, with a smooth cutoff centred at 570 eV (510 in HSE06). Structures were searched with the learned potential PET-MAD, and relaxed on the forces of r²SCAN+rVV10. The cations are in one fixed quasi-random arrangement. Vacancies and guest anions are on the lowest sites that a search of the stress-free phase found. The cell's a and c are relaxed, and it keeps its hexagonal shape. Values in r²SCAN, PBEsol, LDA and HSE06 are each relaxed again in that functional, on its own lattice. Gaps are between the last filled and the first empty level on four k-points that include Γ, after a search for lower electronic states. Optical permittivities and Born charges are by perturbation theory, on k-points that our DFT code refines. The ions' harmonic response, the stiffness and the Berry phases are by finite differences on a shifted 2×2×2 k-mesh, and in HSE06 on those four points.", "definitions": "Permittivities are relative and at fixed strain, stiffnesses are at fixed field, and piezoelectric constants are the proper ones. All are those of one domain, with no part from moving walls, hopping defects or a change of phase. Axis 3 is c, from a cation to the anion that it bonds along c, and the tensors are averaged about it. d33f = e33/C33 and e31f = e31 − e33·C13/C33 are a clamped film's, kt² = e33²/(e33² + ε₀·ε33·C33), and the sound speed is the longitudinal one at open circuit. The effective polar frequency is that at which one vibration with all the Born charges' strength would give the ions' part of the permittivity. The shifts are means along axis 3, for a field or a strain along it, and linearity is tested only there. Coordinations are Hoppe's effective ones.", "known_errors": ["Mean errors of r²SCAN+rVV10 against measurements at room temperature, with marks that were set beforehand: undoped wurtzites' stiffness, 5% on 15 values (mark 10%); undoped wurtzites' piezoelectric constants, 17% on 6 values (mark 20%); undoped wurtzites' static permittivity, 8% on 5 values (mark 15%); d33 in wurtzite alloys other than AlScN, 57% on 4 values (mark 30%), which misses; their gain in d33, 37% on 6 changes with doping (mark 50%); wurtzites' optical permittivity, 12% on 11 values (mark 10%) and 37% on 5 changes with doping (mark 50%), which misses.", "For GaN alone, the sizes were off by these amounts: static permittivity +0 to +1% (2 values); stiffness −2 to +5% (5 values); optical permittivity +1% (1 value).", "Most alloys' measured values are films' or resonators', and laboratories differ by up to about half, so that error may not all be the method's. Strained films, GaN's piezoelectric constants and hosts other than AlN, GaN and ZnO weren't checked against measurements.", "Against denser k-meshes, in three alloys, the semilocal permittivities, stiffnesses and e33 moved by 0.2% at most, and the shears' e by under 2%.", "In 8 polar cells VASP, along our DFT code's patterns of shifts, differed on average by 12.6% in the ions' part of ε33, 1.2% in e33 and 0.3% in C33.", "In 12 nitride alloys, the standard deviation between two or three quasi-random arrangements was 0 to 8% in e33, 1 to 12% in d33f and 0 to 5% in ε33."], "phases": {"wurtzite": {"static_permittivity_33": {"r²SCAN+rVV10": 10.79, "r²SCAN": 10.82, "PBEsol": 11.54, "LDA": 11.06, "HSE06": 10.32}, "static_permittivity_11": {"r²SCAN+rVV10": 9.6, "r²SCAN": 9.63, "PBEsol": 10.29, "LDA": 9.9, "HSE06": 9.19}, "optical_permittivity_33": {"r²SCAN+rVV10": 5.77, "r²SCAN": 5.72, "PBEsol": 6.37, "LDA": 6.16, "HSE06": 5.27}, "optical_permittivity_11": {"r²SCAN+rVV10": 5.53, "r²SCAN": 5.48, "PBEsol": 6.09, "LDA": 5.9, "HSE06": 5.08}, "e33_C_per_m2": {"r²SCAN+rVV10": 0.86, "r²SCAN": 0.8, "PBEsol": 0.82, "LDA": 0.88, "HSE06": 0.84}, "e31_C_per_m2": {"r²SCAN+rVV10": -0.48, "r²SCAN": -0.45, "PBEsol": -0.47, "LDA": -0.5, "HSE06": -0.45}, "e15_C_per_m2": {"r²SCAN+rVV10": -0.32, "r²SCAN": -0.29, "PBEsol": -0.31, "LDA": -0.34, "HSE06": -0.3}, "d33_pm_per_V": {"r²SCAN+rVV10": 3.3, "r²SCAN": 3.0, "PBEsol": 3.3, "LDA": 3.3, "HSE06": 3.1}, "d31_pm_per_V": {"r²SCAN+rVV10": -1.7, "r²SCAN": -1.6, "PBEsol": -1.8, "LDA": -1.8, "HSE06": -1.6}, "d15_pm_per_V": {"r²SCAN+rVV10": -3.7, "r²SCAN": -3.3, "PBEsol": -3.8, "LDA": -3.9, "HSE06": -3.3}, "d33f_pm_per_V": {"r²SCAN+rVV10": 2.36, "r²SCAN": 2.22, "PBEsol": 2.38, "LDA": 2.39, "HSE06": 2.29}, "e31f_C_per_m2": {"r²SCAN+rVV10": -0.71, "r²SCAN": -0.65, "PBEsol": -0.68, "LDA": -0.73, "HSE06": -0.66}, "thickness_coupling_kt2_percent": {"r²SCAN+rVV10": 2.1, "r²SCAN": 1.8, "PBEsol": 1.9, "LDA": 2.1, "HSE06": 2.1}, "C33_GPa": {"r²SCAN+rVV10": 366, "r²SCAN": 362, "PBEsol": 345, "LDA": 369, "HSE06": 364}, "C11_GPa": {"r²SCAN+rVV10": 329, "r²SCAN": 326, "PBEsol": 309, "LDA": 329, "HSE06": 332}, "C12_GPa": {"r²SCAN+rVV10": 128, "r²SCAN": 124, "PBEsol": 119, "LDA": 129, "HSE06": 125}, "C13_GPa": {"r²SCAN+rVV10": 95, "r²SCAN": 92, "PBEsol": 89, "LDA": 97, "HSE06": 94}, "C44_GPa": {"r²SCAN+rVV10": 87, "r²SCAN": 88, "PBEsol": 82, "LDA": 86, "HSE06": 91}, "sound_speed_along_c_km_per_s": {"r²SCAN+rVV10": 8.0, "r²SCAN": 7.98, "PBEsol": 7.79, "LDA": 7.96, "HSE06": 8.01}, "gap_eV": {"r²SCAN+rVV10": 1.13, "r²SCAN": 1.23, "PBEsol": 0.88, "LDA": 0.88, "HSE06": 2.06}, "lattice_constants_A": {"r²SCAN+rVV10": [3.196, 5.187], "r²SCAN": [3.203, 5.198], "PBEsol": [3.202, 5.199], "LDA": [3.172, 5.153], "HSE06": [3.205, 5.191]}, "what_explains_them_in_r²SCAN+rVV10": {"c_over_a": 1.623, "mean_u": 0.3769, "least_and_most_buckling_of_a_column_A": [0.44, 0.71], "volume_per_cation_site_A3": 22.95, "density_g_per_cm3": 5.832, "by_element": {"Ga": {"coordination": 3.9, "bond_A": 1.941, "bader_charge_e": 1.65, "born_charge_11_33_e": [2.59, 2.76], "shift_against_N_pm_per_MV_per_cm": 0.23, "shift_against_N_pm_per_percent_of_strain": 0.88}, "Mg": {"coordination": 3.6, "bond_A": 2.019, "bader_charge_e": 1.69, "born_charge_11_33_e": [1.89, 1.8], "shift_against_N_pm_per_MV_per_cm": 0.42, "shift_against_N_pm_per_percent_of_strain": 0.81}, "N": {"coordination": 4.0, "bond_A": 1.945, "bader_charge_e": -1.69, "born_charge_11_33_e": [-2.6, -2.76]}}, "vacancies'_and_guest_anions'_sites": [{"what": "anion vacancy", "bonded_sites": ["Ga", "Ga", "Ga", "Mg"], "nearest_dopant_A": 2.0}], "effective_polar_frequency_11_33_per_cm": [550, 525], "ions'_part_of_the_permittivity_33": {"linear": 5.02, "between fields of ±1 MV/cm": 5.02}, "with_the_ions_clamped": {"e33_C_per_m2": -0.79, "C33_GPa": 441}, "ions'_part_of_e33_C_per_m2": {"linear": 1.65, "between strains of ±0.5%": 1.65}}}}, "changes": {"from": "GaN, stress-free", "the wurtzite phase's static permittivity along c": {"r²SCAN+rVV10": 0.25, "r²SCAN": 0.19, "PBEsol": 0.35, "LDA": 0.36, "HSE06": 0.04, "methods_agree_on_the_sign": "too close to tell"}, "the wurtzite phase's e33, in C/m²": {"r²SCAN+rVV10": 0.07, "r²SCAN": 0.07, "PBEsol": 0.07, "LDA": 0.07, "HSE06": 0.07, "methods_agree_on_the_sign": "yes"}, "the wurtzite phase's d33 with its plane clamped, in pm/V": {"r²SCAN+rVV10": 0.4, "r²SCAN": 0.4, "PBEsol": 0.42, "LDA": 0.41, "HSE06": 0.37, "methods_agree_on_the_sign": "yes"}, "the wurtzite phase's thickness coupling kt², in %": {"r²SCAN+rVV10": 0.5, "r²SCAN": 0.4, "PBEsol": 0.4, "LDA": 0.4, "HSE06": 0.5, "methods_agree_on_the_sign": "yes"}, "the wurtzite phase's C33, in GPa": {"r²SCAN+rVV10": -38, "r²SCAN": -37, "PBEsol": -37, "LDA": -40, "HSE06": -37, "methods_agree_on_the_sign": "yes"}}, "r²SCAN+rVV10_structure_of_the_wurtzite_phase": {"cell_A": [[9.589, 0.0, 0.0], [0.0, 11.073, 0.0], [0.0, 0.0, 10.374]], "fractional_positions": {"Ga": "0.0012 0.0012 0.0004; 0.1671 0.2507 0.9990; 0.0019 0.1674 0.2483; 0.1662 0.4171 0.2496; 0.0061 0.0033 0.4998; 0.1688 0.2524 0.4999; 0.0013 0.1677 0.7500; 0.1679 0.4167 0.7502; 0.0000 0.4991 0.0004; 0.1663 0.7500 0.0009; 0.9994 0.6669 0.2470; 0.1656 0.9157 0.2495; 0.9994 0.4977 0.5026; 0.1650 0.7506 0.4998; 0.0022 0.6642 0.7523; 0.1680 0.9177 0.7513; 0.3325 0.0010 0.0007; 0.4996 0.2507 0.0003; 0.3321 0.1685 0.2492; 0.5002 0.4146 0.2470; 0.4970 0.2449 0.5008; 0.3346 0.1644 0.7495; 0.3343 0.4988 0.0011; 0.4959 0.7515 0.9984; 0.3325 0.6672 0.2469; 0.4993 0.9163 0.2470; 0.3306 0.4995 0.5024; 0.4683 0.7665 0.5125; 0.3287 0.6638 0.7516; 0.4986 0.9208 0.7530; 0.6667 0.0009 0.0006; 0.8333 0.2488 0.9996; 0.6665 0.1661 0.2490; 0.8332 0.4141 0.2474; 0.6671 0.9998 0.5016; 0.8354 0.2443 0.5004; 0.6649 0.1667 0.7496; 0.8358 0.4162 0.7517; 0.6650 0.4955 0.0006; 0.8363 0.7522 0.9995; 0.8355 0.9184 0.2474; 0.6674 0.4674 0.5119; 0.8660 0.7685 0.5122; 0.6671 0.6666 0.7512; 0.8341 0.9210 0.7528", "Mg": "0.3315 0.0037 0.4970; 0.4970 0.4155 0.7508; 0.6660 0.6673 0.2151", "N": "0.0013 0.0021 0.1880; 0.1659 0.2518 0.1868; 0.0023 0.1675 0.4374; 0.1644 0.4190 0.4377; 0.0005 0.0009 0.6883; 0.1671 0.2503 0.6884; 0.0004 0.1669 0.9378; 0.1663 0.4173 0.9388; 0.9990 0.4999 0.1889; 0.1657 0.7487 0.1886; 0.9963 0.6633 0.4379; 0.1595 0.9113 0.4354; 0.9999 0.4994 0.6894; 0.1643 0.7509 0.6880; 0.0001 0.6660 0.9385; 0.1659 0.9160 0.9402; 0.3319 0.0012 0.1899; 0.5001 0.2477 0.1889; 0.3317 0.1757 0.4337; 0.4991 0.4185 0.4379; 0.3327 0.9979 0.6940; 0.5003 0.2425 0.6853; 0.3330 0.1670 0.9392; 0.4990 0.4163 0.9459; 0.3327 0.5001 0.1907; 0.4901 0.7541 0.1850; 0.3322 0.6660 0.4373; 0.5110 0.9107 0.4344; 0.3255 0.5038 0.6859; 0.4991 0.7498 0.6911; 0.3314 0.6661 0.9382; 0.5005 0.9177 0.9400; 0.6673 0.9997 0.1886; 0.8344 0.2477 0.1881; 0.6674 0.1655 0.4378; 0.8351 0.4135 0.4373; 0.6677 0.9986 0.6891; 0.8334 0.2498 0.6882; 0.6667 0.1665 0.9383; 0.8338 0.4158 0.9387; 0.6677 0.4914 0.1893; 0.8419 0.7556 0.1871; 0.8344 0.9195 0.4378; 0.6748 0.5048 0.6861; 0.8345 0.7521 0.6903; 0.6670 0.6668 0.9411; 0.8340 0.9181 0.9389"}}, "run_times": ["one phase's search with PET-MAD, and its r²SCAN+rVV10 relaxations in our DFT code, 2 runs (95 atoms): 458 to 545 s each on 8 vCPUs (AMD EPYC).", "r²SCAN+rVV10 relaxations and responses to fields and strains, for 1 phase, in our DFT code (95 atoms): 2,178 s on 16 vCPUs (AMD EPYC 9R45).", "the phases relaxed again in r²SCAN, in our DFT code, with steps from PET-MAD (95 atoms): 54 s on 8 vCPUs (AMD EPYC).", "r²SCAN relaxations and responses to fields and strains, for 1 phase, in our DFT code (95 atoms): 78 s on one H100.", "the phases relaxed again in PBEsol, in our DFT code, with steps from PET-MAD (95 atoms): 24 s on 8 vCPUs (AMD EPYC).", "PBEsol relaxations and responses to fields and strains, for 1 phase, in our DFT code (95 atoms): 6,570 s on 16 vCPUs (AMD EPYC).", "the phases relaxed again in LDA, in our DFT code, with steps from PET-MAD (95 atoms): 37 s on 8 vCPUs (AMD EPYC).", "LDA relaxations and responses to fields and strains, for 1 phase, in our DFT code (95 atoms): 83 s on one H100.", "HSE06 relaxations and responses to fields and strains, for 1 phase, in our DFT code (95 atoms): 11,251 s on 16 vCPUs (AMD EPYC)."]}